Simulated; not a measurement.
{"formula": "Ca2IrCu3Ge4", "space_group": "P-4m2", "property": "optical response and colour of a metal", "method": {"name": "r²SCAN", "program": "dft", "known_error": "In our tests on 21 metals, its reflectance near 633 nm missed the measured one by 4 percentage points in the median, but by 19 to 28 in copper, TiN and AuAl₂, and in an earlier test by 38 in VN."}, "notes": ["The spectrum is that of independent particles, without local fields or spin–orbit coupling. The free electrons' damping isn't calculated, but taken as 0.1 eV. The transitions between bands are smeared by 0.1 eV, and their lifetimes, which would smooth peaks and dips, are left out.", "A reflectance is a flat surface's at normal incidence, and the colour is that of its mirror reflection in daylight. They and ε are means over polarisations. The film is free-standing and has that mean ε, and the sunlight is AM1.5G. The sphere is far smaller than the wavelength, and a value for a range is a mean over photon energy.", "r²SCAN puts the filled d bands of Cu too high, so any transitions from them begin too low, in a true metal by some tenths of an eV.", "The lowest plasmon is taken as the first energy at which ε₁ rises through zero with an ε₂ under 2, or under 5 if that zero is sharp. The strongest peak of energy loss can lie far higher. Over 8 eV ε₁ often grazes zero, so the plasmon can be many eV wide, and another zero could have counted. Its energy hasn't been tested against measurement."], "structure": {"cell": {"a": 4.138, "c": 10.171}, "sites": [["Ca", "2g", 0, 0.5, 0.252], ["Ir", "1a", 0, 0, 0], ["Cu", "1b", 0.5, 0.5, 0], ["Cu", "2g", 0, 0.5, 0.6332], ["Ge", "1c", 0.5, 0.5, 0.5], ["Ge", "1d", 0, 0, 0.5], ["Ge", "2g", 0, 0.5, 0.8688]], "relaxed_in": "r²SCAN", "starting_structure": "a calculated one from the Alexandria database"}, "values": {"unscreened_plasma_energy_of_free_electrons_eV": 5.27, "least_unscreened_plasma_energy_over_polarisations_eV": 3.15, "polarisation_of_plasmon_and_onset": "across c", "lowest_plasmon_eV": 15.31, "interband_onset_eV": null, "reflectance_percent": {"450 nm": 39, "550 nm": 58, "633 nm": 70, "650 nm": 71}, "permittivity_at_633_nm": {"ε1": -10, "ε2": 10}, "interband_ε2": {"0.5 eV": 48, "0.75 eV": 33, "1 eV": 36, "1.25 eV": 36, "1.5 eV": 22, "2 eV": 9.6, "3 eV": 8.2, "5 eV": 8.1}, "plasmonic_quality_−ε1/ε2_at_633_nm": 1.0, "colour_CIELAB": {"L*": 81, "a*": 2, "b*": 19, "C*": 19}, "sunlight_absorbed_by_an_opaque_piece_percent": 34, "daylight_through_a_10_nm_film_percent": 42, "width_of_hyperbolic_range_eV": 0.0, "absorption_of_a_small_sphere_in_water_um2_per_um3": {"400 to 700 nm": 26, "700 to 1350 nm": 3.8}, "mean_interband_ε2_from_800_to_2500_nm": 35}, "ground_state": {"method": "r²SCAN", "program": "dft", "energy_above_hull_meV_per_atom": 63, "magnetic_order": "none"}, "notes_on_the_results": {"notes": ["The free electrons' plasma energy is 5.27 eV (6.1 across c and 3.1 along c). The plasmon is given for light polarised across c, where the crystal conducts best. With the transitions between bands, the lowest plasmon lies at 15.31 eV, where that polarisation's ε₁ rises through zero and ε₂, with the free electrons' part, is 0.67.", "Up to 8 eV, the mean ε₂ of the transitions between bands has a local peak of 9.2 at 3.7 eV. For light polarised across c, the ε₂ of the transitions between bands is already over 1 at 0.3 eV, the lowest energy that is looked at, so no onset is given. A clear window, in which it stays under 1 just above the plasmon, is looked for only where the plasmon lies under 5 eV.", "At 633 nm, by axis, ε is −13 + 8.4i across c and −4.9 + 14i along c. Depending on the polarisation, it reflects 76% across c and 56% along c, a contrast of 20 points.", "Between 0.5 and 5 eV, a small sphere of it in water absorbs with its most prominent peak at 2.61 eV, where its cross-section for each volume is 39 μm² per μm³ and ε is −3.2 + 6.6i for the polarisation that absorbs most. By 5 eV that cross-section has risen further, to 57. The sphere's plasmon needs ε₁ near −3.5 and a small ε₂.", "From 2.65 eV to 5.32 eV, ε₁ is negative for one polarisation and positive for another, and that is the widest of several such stretches. But to count as hyperbolic it has to be larger in size than ε₂ in both, and no such range is 0.05 eV wide. Within that stretch it comes nearest at 2.75 eV, where ε is −1.7 + 7.2i across c and 1.6 + 7.0i along c."]}, "run_times": {"this_property": ["r²SCAN single point with independent-particle optics (10 atoms, 384 k-points, 192-point k-mesh for the optics, 144 bands, k·p interpolation between the k-points): 94 s on 4 vCPUs (AMD EPYC)."]}}